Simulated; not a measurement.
{"formula": "CsI", "space_group": "Fm-3m", "property": "lattice thermal conductivity", "of": {"temperature_K": 600}, "method": {"name": "the phonons' Boltzmann equation with three-phonon, four-phonon and isotope scattering, and wave-like tunnelling between branches, on forces from r²SCAN+rVV10", "program": "The DFT code, phono3py 4.13 and FourPhonon 1.3, with our own scripts for the force constants", "known_error": "In our tests near 300 K, some in PBEsol, crystals that were too anharmonic for this method or had imaginary modes came out at 0.3 to 4 times the measured value."}, "notes": ["Wavevectors q are in the reciprocal axes of the conventional cell.", "The values leave out spin–orbit coupling.", "The remaining notes are on the crystal's structure and ground state.", "A real form can lie above another if it is made at high pressure or temperature. DFT can also misrank two forms, as r²SCAN puts rutile above anatase, and hcp Co above bcc.", "The gap of a halide in r²SCAN+rVV10 is typically 25 to 35% too narrow, by our tests.", "With spin–orbit coupling a gap in r²SCAN+rVV10 is usually too narrow, so it needn't be nearer the real one than the gap without."], "caution": "Some of these results are doubtful; see the notes after them.", "structure": {"cell": {"a": 7.674}, "sites": [["Cs", "4a", 0, 0, 0], ["I", "4b", 0.5, 0.5, 0.5]], "relaxed_in": "r²SCAN+rVV10", "starting_structure": "a calculated one from the Materials Project"}, "values": {"conductivity_W_per_m_K": null}, "ground_state": {"method": "r²SCAN+rVV10", "program": "dft", "energy_above_hull_meV_per_atom": 41, "magnetic_order": "none"}, "notes_on_the_results": {"notes": ["The conductivity isn't settled, since in displacements as large as thermal motion's at 600 K the cubic forces are 50.8% of the harmonic ones, and we trust force constants of the lattice at rest only up to 30%. The fitted force constants give no imaginary phonon.", "Its phonons' widths are on average 14.5% of their frequencies, where we trust this perturbation theory only up to 8%. Without four-phonon scattering, whose calculated rates are unsure once they are so high, the mean width would be 5.2%. The solution itself came to 0.76 W/(m K), as a mean over directions. That and the figures below may be far off, and count as no values. In our tests, crystals that were too anharmonic mostly came out at 0.4 to 0.9 times their measured conductivities, but CuI at 4 times. The force constants were fitted to the forces in 72 randomly displaced supercells, with Born charges found by perturbation theory with r²SCAN.", "The heat capacity is 0.73 MJ/(m³ K). In displacements as large as classical thermal motion's, the cubic forces are 51% of the harmonic ones. The strongest bonds set that figure, which says little of a loosely held atom. Over all the modes, most of which carry little heat, the phonons' widths are on average 14.5% of their frequencies, and would be 5.2% without four-phonon scattering. Four-phonon collisions make 38% of the scattering of those that carry the heat.", "Half of the heat is carried by phonons below 29 cm⁻¹, and nine tenths below 53, in a spectrum that reaches 91. Half is carried by free paths of over 3.9 nm, in modes that hold 14% of the heat capacity. Half is carried by phonons that are faster than 1.7 km/s, and half by those that live longer than 2.2 ps. These medians follow whichever modes still carry the heat, so more scattering can raise them.", "By frequency, in steps of 10 cm⁻¹ from zero, the shares of the heat are 7, 18, 28, 21, 13, 8 and 3%, with 2% above 70. By branch, counted from the lowest at each wavevector, they are 34, 34, 24, 4, 2 and 2%.", "These are the 8 modes with the largest shares of the heat on this mesh of 9,261 wavevectors, each with its number of equivalent wavevectors, its frequency, speed and lifetime, and their joint share: branch 3 at q = (1/21, 1/21, 1/21), ×8, 7 cm⁻¹, 1.9 km/s, 48 ps, 1.4%; branch 1 at q = (5/21, 1/7, 1/21), ×48, 10 cm⁻¹, 1.6 km/s, 10 ps, 0.8%; branch 2 at q = (1/7, 1/21, 1/21), ×24, 7 cm⁻¹, 1.8 km/s, 14 ps, 0.8%; branch 1 at q = (1/7, 1/7, 1/21), ×24, 8 cm⁻¹, 1.9 km/s, 10 ps, 0.6%; branch 1 at q = (2/7, 4/21, 2/21), ×48, 15 cm⁻¹, 2.0 km/s, 4.6 ps, 0.6%; branch 1 at q = (1/3, 1/7, 1/21), ×48, 12 cm⁻¹, 1.4 km/s, 9.1 ps, 0.6%; branch 2 at q = (1/3, 1/7, 1/21), ×48, 19 cm⁻¹, 2.3 km/s, 3.1 ps, 0.5%; branch 2 at q = (5/21, 1/21, 1/21), ×24, 9 cm⁻¹, 1.5 km/s, 14 ps, 0.5%. The modes nearest Γ also stand for the longer waves that the mesh misses, so their shares, and those of the lowest frequencies, depend on the mesh. The four-phonon rates are sampled at random, so the lifetime and share of a mode that is scattered mostly that way can be far off.", "It would be 103% higher without four-phonon scattering, the same with one isotope of each element, and 6% lower by relaxation times, which treat every collision as resisting the flow. The rise without four-phonon scattering is more than those collisions' share suggests, partly since it rests on modes with little other scattering, which are sampled coarsely. Tunnelling between modes gives 9% of it, or 0.07 W/(m K), which is left out of the shares of the heat above. In grains of 100 nm, whose walls scatter every phonon, it is 0.72 W/(m K), or 95% as much. That includes 0.07 W/(m K) of tunnelling, which was calculated again with the walls' scattering added to the modes' widths. Of the heat in those grains, tunnelling aside, half is carried below 29 cm⁻¹ and nine tenths below 54, and the lowest three branches carry 92%. Tunnelling isn't calculated again for the mean values without four-phonon scattering and with one isotope of each element, but is held at 0.07 W/(m K).", "By the fitted force constants, the lowest optical mode at Γ is 69 cm⁻¹, with 51% of its kinetic energy on I and 49% on Cs; and the lowest mode of the waves that double the cell, at X, is 16 cm⁻¹, moving the atoms mostly across the wavevector, with 51% of its kinetic energy on I and 49% on Cs. Under 40 cm⁻¹ the fit can be off by tens of cm⁻¹, and can hide a weak instability. A mode can be low because its atoms are heavy, so these shares needn't show which atom is held most loosely.", "At 600 K its phonons are strongly damped. Heat then also shifts their frequencies, which is left out, and can change the value by a third or more.", "A separate calculation of its harmonic spectrum, by frozen waves, found no imaginary mode at its own wavevectors.", "The remaining notes are on the crystal's structure and ground state.", "The crystal lies 41 meV per atom above another structure of this formula, a measured one (COD 9008790) in space group Pm-3m."]}, "run_times": {"this_property": ["Drawing of randomly displaced supercells: 1 s on 4 vCPUs (Intel Xeon).", "r²SCAN+rVV10 single point, 54 runs: from 12 s (22 atoms, 2 k-points) to 26 s (24 atoms, 4 k-points) on 4 vCPUs (AMD EPYC), summing to 16 min.", "r²SCAN+rVV10 single point, 22 runs: from 6 s (28 atoms, 6 k-points) to 15 s (32 atoms, 6 k-points) on 16 vCPUs (AMD EPYC), summing to 3.8 min.", "r²SCAN DFPT permittivity and Born charges with their ground state (2 atoms, 5×5×5 k-mesh, further k-points of its own for the field's response): 13 s on 4 vCPUs (AMD EPYC).", "phono3py and FourPhonon, phonon Boltzmann transport with three-phonon scattering and randomly sampled four-phonon processes, after a fit of force constants to given forces (2 atoms, 9,261 three-phonon q-points): 93 s on 16 vCPUs (AMD EPYC).", "Together these used 2.5 vCPU-hours."]}}